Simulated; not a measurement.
{"series": "A free film of cubic P-43m (the rhombohedral R3m phase before any strain) HfO2 with (111) faces, at its crystal's own lattice, bare", "what_changes": "the thickness", "about": "These values are gathered from the members' own records, and the series may have further members that aren't given here. A pair of members is compared in the methods that have both. The methods disagree on it if two put it in opposite orders, each by more than any stated margin, and it's otherwise too close to tell if one is within that margin. Signs are counted likewise. A percentage is null where the mean size is within the margin. Agreement between methods doesn't show that they're right.", "quantities": [{"quantity": "the mean surface energy of its two faces, in J/m²", "methods_and_checks": ["Single points, in VASP unless another code is named, on r²SCAN+rVV10 structures that the learned potential PET-MAD searched, at 0 K with static nuclei. One-shot HSE06 is HSE06's energy and levels on r²SCAN+rVV10's orbitals, without self-consistency. r²SCAN+rVV10's bare surface energies, as means over Wulff shapes, against 17 measured on oxides, nearly all by calorimetry on powders: 28% off on average (our mark is 25%), and 7 are too large in size; the changes between them are 79% off (mark 50%), and 37 of 49 go the right way. This missed our marks. The measurements disagree too: monoclinic ZrO2 has 3.45 J/m² by its heat of solution (Radha et al., 2009), and 1.93 by that of adsorbing water (Drazin and Castro, 2015). r²SCAN+rVV10's shifts of the outer atoms, against 18 from diffraction on TiO2, Al2O3, MgO and ZnO: 64% off on average (our mark is 40%), and 12 are too large in size; 16 of 18 have the right sign. This missed our marks. A search with twice the effort, from another seed, found a lower form, by over 0.02 J/m², in 0 of 40 bare films that keep their phase. The largest gain was 0.00 J/m², or 0% of their mean surface energy. The records give the forms so found, but a film with no such start may have missed as much."], "members": [{"member": "2 layers", "note": "It has left its phase, as it was cut. Its cut leaves two unlike faces."}, {"member": "3 layers", "note": "It keeps its phase only while its symmetry is held. Its cut leaves two unlike faces.", "r²SCAN+rVV10": 1.478, "r²SCAN": 1.235, "PBEsol": 1.174, "LDA": 1.42, "one-shot HSE06": 1.123, "HSE06": 1.121}, {"member": "4 layers", "note": "It keeps its phase only while its symmetry is held. Its cut leaves two unlike faces.", "r²SCAN+rVV10": 1.481, "r²SCAN": 1.235, "PBEsol": 1.175, "LDA": 1.42, "one-shot HSE06": 1.124, "HSE06": 1.122}, {"member": "5 layers", "note": "It keeps its phase only while its symmetry is held. Its cut leaves two unlike faces.", "r²SCAN+rVV10": 1.484, "r²SCAN": 1.236, "PBEsol": 1.176, "LDA": 1.423, "one-shot HSE06": 1.124}, {"member": "8 layers", "note": "It keeps its phase only while its symmetry is held. Its cut leaves two unlike faces.", "r²SCAN+rVV10": 1.483, "r²SCAN": 1.234, "PBEsol": 1.174, "LDA": 1.417, "one-shot HSE06": 1.12}], "agreement": {"margin": 0.02, "all methods": {"on_each_member's_sign": {"agree": 4, "disagree": 0}, "on_each_pair's_order": {"agree": 0, "disagree": 0, "too_close_to_tell": 6}}, "r²SCAN against r²SCAN+rVV10": {"on_each_member's_sign": {"agree": 4, "disagree": 0}, "on_each_pair's_order": {"agree": 0, "disagree": 0, "too_close_to_tell": 6}, "mean_difference": -0.246, "mean_absolute_difference_as_percent_of_the_mean_size": 16.6, "mean_absolute_difference_in_changes_between_members_as_percent_of_their_mean_size": null}, "PBEsol against r²SCAN+rVV10": {"on_each_member's_sign": {"agree": 4, "disagree": 0}, "on_each_pair's_order": {"agree": 0, "disagree": 0, "too_close_to_tell": 6}, "mean_difference": -0.307, "mean_absolute_difference_as_percent_of_the_mean_size": 20.7, "mean_absolute_difference_in_changes_between_members_as_percent_of_their_mean_size": null}, "LDA against r²SCAN+rVV10": {"on_each_member's_sign": {"agree": 4, "disagree": 0}, "on_each_pair's_order": {"agree": 0, "disagree": 0, "too_close_to_tell": 6}, "mean_difference": -0.0615, "mean_absolute_difference_as_percent_of_the_mean_size": 4.2, "mean_absolute_difference_in_changes_between_members_as_percent_of_their_mean_size": null}, "one-shot HSE06 against r²SCAN+rVV10": {"on_each_member's_sign": {"agree": 4, "disagree": 0}, "on_each_pair's_order": {"agree": 0, "disagree": 0, "too_close_to_tell": 6}, "mean_difference": -0.359, "mean_absolute_difference_as_percent_of_the_mean_size": 24.2, "mean_absolute_difference_in_changes_between_members_as_percent_of_their_mean_size": null}, "HSE06 against r²SCAN+rVV10": {"on_each_member's_sign": {"agree": 2, "disagree": 0}, "on_each_pair's_order": {"agree": 0, "disagree": 0, "too_close_to_tell": 1}, "mean_difference": -0.358, "mean_absolute_difference_as_percent_of_the_mean_size": 24.2, "mean_absolute_difference_in_changes_between_members_as_percent_of_their_mean_size": null}}}, {"quantity": "the film's energy over the compound's usual crystal, in meV per cation", "methods_and_checks": ["Single points, in VASP unless another code is named, on r²SCAN+rVV10 structures that the learned potential PET-MAD searched, at 0 K with static nuclei. One-shot HSE06 is HSE06's energy and levels on r²SCAN+rVV10's orbitals, without self-consistency. r²SCAN+rVV10's bare surface energies, as means over Wulff shapes, against 17 measured on oxides, nearly all by calorimetry on powders: 28% off on average (our mark is 25%), and 7 are too large in size; the changes between them are 79% off (mark 50%), and 37 of 49 go the right way. This missed our marks. The measurements disagree too: monoclinic ZrO2 has 3.45 J/m² by its heat of solution (Radha et al., 2009), and 1.93 by that of adsorbing water (Drazin and Castro, 2015). r²SCAN+rVV10's shifts of the outer atoms, against 18 from diffraction on TiO2, Al2O3, MgO and ZnO: 64% off on average (our mark is 40%), and 12 are too large in size; 16 of 18 have the right sign. This missed our marks. A search with twice the effort, from another seed, found a lower form, by over 0.02 J/m², in 0 of 40 bare films that keep their phase. The largest gain was 0.00 J/m², or 0% of their mean surface energy. The records give the forms so found, but a film with no such start may have missed as much."], "members": [{"member": "2 layers", "note": "It has left its phase, as it was cut. Its cut leaves two unlike faces.", "r²SCAN+rVV10": 1131.3, "r²SCAN": 993.6, "PBEsol": 931.5, "LDA": 1070.5, "one-shot HSE06": 927.3, "HSE06": 924.7}, {"member": "3 layers", "note": "It keeps its phase only while its symmetry is held. Its cut leaves two unlike faces.", "r²SCAN+rVV10": 834.7, "r²SCAN": 746.6, "PBEsol": 698.2, "LDA": 783.8, "one-shot HSE06": 703.7, "HSE06": 701.9}, {"member": "4 layers", "note": "It keeps its phase only while its symmetry is held. Its cut leaves two unlike faces.", "r²SCAN+rVV10": 665.3, "r²SCAN": 604.3, "PBEsol": 562.9, "LDA": 619.5, "one-shot HSE06": 574.1, "HSE06": 572.6}, {"member": "5 layers", "note": "It keeps its phase only while its symmetry is held. Its cut leaves two unlike faces.", "r²SCAN+rVV10": 563.3, "r²SCAN": 518.9, "PBEsol": 481.8, "LDA": 522.0, "one-shot HSE06": 496.3}, {"member": "8 layers", "note": "It keeps its phase only while its symmetry is held. Its cut leaves two unlike faces.", "r²SCAN+rVV10": 409.0, "r²SCAN": 390.2, "PBEsol": 359.2, "LDA": 373.2, "one-shot HSE06": 378.8}], "agreement": {"margin": 3.0, "all methods": {"on_each_member's_sign": {"agree": 5, "disagree": 0}, "on_each_pair's_order": {"agree": 10, "disagree": 0}}, "r²SCAN against r²SCAN+rVV10": {"on_each_member's_sign": {"agree": 5, "disagree": 0}, "on_each_pair's_order": {"agree": 10, "disagree": 0}, "mean_difference": -70.0, "mean_absolute_difference_as_percent_of_the_mean_size": 9.7, "mean_absolute_difference_in_changes_between_members_as_percent_of_their_mean_size": 16.4}, "PBEsol against r²SCAN+rVV10": {"on_each_member's_sign": {"agree": 5, "disagree": 0}, "on_each_pair's_order": {"agree": 10, "disagree": 0}, "mean_difference": -114.0, "mean_absolute_difference_as_percent_of_the_mean_size": 15.8, "mean_absolute_difference_in_changes_between_members_as_percent_of_their_mean_size": 20.7}, "LDA against r²SCAN+rVV10": {"on_each_member's_sign": {"agree": 5, "disagree": 0}, "on_each_pair's_order": {"agree": 10, "disagree": 0}, "mean_difference": -46.9, "mean_absolute_difference_as_percent_of_the_mean_size": 6.5, "mean_absolute_difference_in_changes_between_members_as_percent_of_their_mean_size": 3.5}, "one-shot HSE06 against r²SCAN+rVV10": {"on_each_member's_sign": {"agree": 5, "disagree": 0}, "on_each_pair's_order": {"agree": 10, "disagree": 0}, "mean_difference": -105.0, "mean_absolute_difference_as_percent_of_the_mean_size": 14.5, "mean_absolute_difference_in_changes_between_members_as_percent_of_their_mean_size": 24.0}, "HSE06 against r²SCAN+rVV10": {"on_each_member's_sign": {"agree": 3, "disagree": 0}, "on_each_pair's_order": {"agree": 3, "disagree": 0}, "mean_difference": -144.0, "mean_absolute_difference_as_percent_of_the_mean_size": 16.4, "mean_absolute_difference_in_changes_between_members_as_percent_of_their_mean_size": 24.4}}}, {"quantity": "the film's gap, in eV", "methods_and_checks": ["Single points, in VASP unless another code is named, on r²SCAN+rVV10 structures that the learned potential PET-MAD searched, at 0 K with static nuclei. One-shot HSE06 is HSE06's energy and levels on r²SCAN+rVV10's orbitals, without self-consistency. The crystals' ionisation energies in HSE06, one-shot or self-consistent, against 9 from photoemission on oxides and GaN: 7% off on average (our mark is 10%), and 3 are too large in size; the changes between them are 71% off (mark 50%), and 24 of 27 go the right way. This missed our marks. A search with twice the effort, from another seed, found a lower form, by over 0.02 J/m², in 0 of 40 bare films that keep their phase. The largest gain was 0.00 J/m², or 0% of their mean surface energy. The records give the forms so found, but a film with no such start may have missed as much. One-shot gaps are wider than self-consistent ones by 10% in TiO2, 32% in CeO2, and within 5% of them in our other compounds that had both."], "members": [{"member": "2 layers", "note": "It has left its phase, as it was cut. Its cut leaves two unlike faces.", "r²SCAN+rVV10": 5.01, "one-shot HSE06": 6.28, "HSE06": 6.16}, {"member": "3 layers", "note": "It keeps its phase only while its symmetry is held. Its cut leaves two unlike faces.", "r²SCAN+rVV10": 4.64, "one-shot HSE06": 5.89, "HSE06": 5.76}, {"member": "4 layers", "note": "It keeps its phase only while its symmetry is held. Its cut leaves two unlike faces.", "r²SCAN+rVV10": 4.49, "one-shot HSE06": 5.74, "HSE06": 5.62}, {"member": "5 layers", "note": "It keeps its phase only while its symmetry is held. Its cut leaves two unlike faces.", "r²SCAN+rVV10": 4.43, "one-shot HSE06": 5.68}, {"member": "8 layers", "note": "It keeps its phase only while its symmetry is held. Its cut leaves two unlike faces.", "r²SCAN+rVV10": 4.34, "one-shot HSE06": 5.59}], "agreement": {"margin": 0.05, "all methods": {"on_each_member's_sign": {"agree": 5, "disagree": 0}, "on_each_pair's_order": {"agree": 10, "disagree": 0}}, "one-shot HSE06 against r²SCAN+rVV10": {"on_each_member's_sign": {"agree": 5, "disagree": 0}, "on_each_pair's_order": {"agree": 10, "disagree": 0}, "mean_difference": 1.25, "mean_absolute_difference_as_percent_of_the_mean_size": 27.4, "mean_absolute_difference_in_changes_between_members_as_percent_of_their_mean_size": 2.6}, "HSE06 against r²SCAN+rVV10": {"on_each_member's_sign": {"agree": 3, "disagree": 0}, "on_each_pair's_order": {"agree": 3, "disagree": 0}, "mean_difference": 1.13, "mean_absolute_difference_as_percent_of_the_mean_size": 24.0, "mean_absolute_difference_in_changes_between_members_as_percent_of_their_mean_size": 5.8}}}, {"quantity": "the crystal's ionisation energy through the film's faces, as their mean, in eV", "methods_and_checks": ["Single points, in VASP unless another code is named, on r²SCAN+rVV10 structures that the learned potential PET-MAD searched, at 0 K with static nuclei. One-shot HSE06 is HSE06's energy and levels on r²SCAN+rVV10's orbitals, without self-consistency. The crystals' ionisation energies in HSE06, one-shot or self-consistent, against 9 from photoemission on oxides and GaN: 7% off on average (our mark is 10%), and 3 are too large in size; the changes between them are 71% off (mark 50%), and 24 of 27 go the right way. This missed our marks. A search with twice the effort, from another seed, found a lower form, by over 0.02 J/m², in 0 of 40 bare films that keep their phase. The largest gain was 0.00 J/m², or 0% of their mean surface energy. The records give the forms so found, but a film with no such start may have missed as much. One-shot gaps are wider than self-consistent ones by 10% in TiO2, 32% in CeO2, and within 5% of them in our other compounds that had both."], "members": [{"member": "2 layers", "note": "It has left its phase, as it was cut. Its cut leaves two unlike faces."}, {"member": "3 layers", "note": "It keeps its phase only while its symmetry is held. Its cut leaves two unlike faces.", "r²SCAN+rVV10": 7.72, "one-shot HSE06": 8.42, "HSE06": 8.38}, {"member": "4 layers", "note": "It keeps its phase only while its symmetry is held. Its cut leaves two unlike faces.", "r²SCAN+rVV10": 7.7, "one-shot HSE06": 8.4, "HSE06": 8.36}, {"member": "5 layers", "note": "It keeps its phase only while its symmetry is held. Its cut leaves two unlike faces.", "r²SCAN+rVV10": 7.71, "one-shot HSE06": 8.41}, {"member": "8 layers", "note": "It keeps its phase only while its symmetry is held. Its cut leaves two unlike faces.", "r²SCAN+rVV10": 7.69, "one-shot HSE06": 8.39}], "agreement": {"margin": 0.05, "all methods": {"on_each_member's_sign": {"agree": 4, "disagree": 0}, "on_each_pair's_order": {"agree": 0, "disagree": 0, "too_close_to_tell": 6}}, "one-shot HSE06 against r²SCAN+rVV10": {"on_each_member's_sign": {"agree": 4, "disagree": 0}, "on_each_pair's_order": {"agree": 0, "disagree": 0, "too_close_to_tell": 6}, "mean_difference": 0.7, "mean_absolute_difference_as_percent_of_the_mean_size": 9.1, "mean_absolute_difference_in_changes_between_members_as_percent_of_their_mean_size": null}, "HSE06 against r²SCAN+rVV10": {"on_each_member's_sign": {"agree": 2, "disagree": 0}, "on_each_pair's_order": {"agree": 0, "disagree": 0, "too_close_to_tell": 1}, "mean_difference": 0.66, "mean_absolute_difference_as_percent_of_the_mean_size": 8.6, "mean_absolute_difference_in_changes_between_members_as_percent_of_their_mean_size": null}}}, {"quantity": "the mean surface stress, in N/m", "methods_and_checks": ["Single points, in VASP unless another code is named, on r²SCAN+rVV10 structures that the learned potential PET-MAD searched, at 0 K with static nuclei. One-shot HSE06 is HSE06's energy and levels on r²SCAN+rVV10's orbitals, without self-consistency. It hasn't been checked against measurements. A search with twice the effort, from another seed, found a lower form, by over 0.02 J/m², in 0 of 40 bare films that keep their phase. The largest gain was 0.00 J/m², or 0% of their mean surface energy. The records give the forms so found, but a film with no such start may have missed as much."], "members": [{"member": "2 layers", "note": "It has left its phase, as it was cut. Its cut leaves two unlike faces."}, {"member": "3 layers", "note": "It keeps its phase only while its symmetry is held. Its cut leaves two unlike faces.", "r²SCAN+rVV10": 6.04}, {"member": "4 layers", "note": "It keeps its phase only while its symmetry is held. Its cut leaves two unlike faces.", "r²SCAN+rVV10": 5.95}, {"member": "5 layers", "note": "It keeps its phase only while its symmetry is held. Its cut leaves two unlike faces.", "r²SCAN+rVV10": 5.98}, {"member": "8 layers", "note": "It keeps its phase only while its symmetry is held. Its cut leaves two unlike faces.", "r²SCAN+rVV10": 5.87}]}]}